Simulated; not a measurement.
{"reaction": "[TeO(H₃SiO₄)(OH)₄]⁻ ⇌ [TeO₂(H₃SiO₄)(OH)₃]²⁻ + H⁺", "what": "Loss of a proton from Te(VI) with 1 × silicate, at a net charge of −1", "ligand": {"name": "silicate", "as_a_neutral_molecule": "H₄SiO₄", "SMILES_without_its_movable_protons,_and_with_its_donors_numbered": "[O-:1][Si]([O-:2])([O-:3])[O-:4]"}, "about": "An equilibrium in water at 25 °C and infinite dilution, of the sort that decides what wet etches, cleans and polishes dissolve and keep in solution. A complex here has one central atom, and is given in its lowest form found, with whatever number of bound waters that has. Ions and ligands are crossed to fill series, so many of these species would really precipitate, polymerise or react further, or form too slowly to be seen, and none of that is considered.", "series": ["Loss of a proton from M(VI) with 1 × silicate, at a net charge of −1", "Loss of a proton from Te(VI) with 1 × L, at a net charge of −1", "Loss of a proton from Te(VI) with n × silicate, at a net charge of −1", "Loss of a proton from Te(VI) with 1 × silicate, at a net charge of q"], "method": {"solvent": "There are two models of the water, both inside a continuum. The fuller one gives each solute 12 explicit outer waters, beyond any that are bound to its centre. The other has no outer waters. The continuum has no hydrogen bonds, and hydrates small or highly charged ions too weakly, so without outer waters a reaction that neutralises charge is often too favourable by many powers of ten.", "structures": "The learned potential OrbMol-v2, with a cheap continuum and corrections from DFT, searched the number of bound waters, the donors, the protons' places, the shape and the conformation. The lowest forms were then relaxed in B3LYP-D4 by PySCF, in C-PCM water with SMD's radii, with def2-SVP on H to F, def2-TZVP on heavier atoms (less the main groups' f functions), and diffuse functions on N, chalcogens and halogens. They were ranked by their free energy in ωB97M-V, the main method, less 8 kJ/mol for each bound water, which is our estimate of its gain from outer waters. The lowest was given outer waters, as were any close second and any likely form with one or two more bound waters, which may last only among outer ones. The lowest of those was then taken, by that method and the potential's vibrations, or by DFT's own where those were in doubt. It's used in every method. The model with no outer waters uses the form from which that cluster was begun, which needn't be its own lowest. Except under its clusters, a species is described below as it is with no outer waters.", "outer_waters": "The learned potential searched about 250 arrangements of the outer waters on that form, and B3LYP-D4 relaxed the whole of the likeliest cluster in which the solute keeps its protons and ligands. Its vibrations are from one-sided differences of DFT's forces, less the potential's estimate of their anharmonic error. A solute X has the chemical potential of X(H₂O)₁₂, less that of (H₂O)₁₂ at a twelfth of the liquid's concentration. One minimum so stands for the liquid's many arrangements. Bound waters may come off as it relaxes, which leaves more than 12 outer ones, and those further ones are subtracted at water's own chemical potential. The solute's conformation isn't searched again among the waters, so it may keep an inner hydrogen bond that they would really open. A free ligand, or an ion with only water's ligands, usually has the mean of two or three independent searches. Any CCSD(T) value with outer waters is ωB97M-V's, plus what CCSD(T) changes in the reaction without them, in which each proton is for this counted as H₃O⁺ less H₂O. There is none if a species has another form among the waters.", "free_energies": "All methods share the terms for nuclear motion: a rigid rotor with B3LYP-D4's unscaled harmonic vibrations, from differences of its forces, with Grimme's free-rotor entropy for modes under about 100 cm⁻¹. Small imaginary wavenumbers, which waters' nearly free turns often give, count as real. The terms include the spin's multiplicity and the symmetry number, which for a complex and its clusters is that of its donors on the nearest ideal polyhedron, halved if it's chiral and its ligand isn't. A linear complex has the whole molecule's, if that is larger. Other forms, conformers and orbital degeneracy aren't counted. Solutes are at 1 mol/L, and water is the pure liquid.", "energies": "Final energies are single points by PySCF, in the def2-TZVPD basis with density fitting, in SMD's continuum of water at 25 °C, with SMD18's radii for Br and I and at least 2 Å for each metal. Elements past Kr have def2's scalar-relativistic core potentials, and there is no other relativity, no spin–orbit coupling and no counterpoise correction. The second continuum is C-PCM, with 1.2 times the van der Waals radii (1.32 Å for H, and at least 2.4 Å for metals) and no surface tensions. The values in a vacuum are on the same structures. There most ions with two or more negative charges don't bind their last electrons, which only the basis holds in. CCSD(T) is a composite estimate of its basis limit in a vacuum, with ωB97M-V's solvation energy added: Hartree–Fock in quadruple zeta, MP2's correlation extrapolated from triple and quadruple zeta (both by PySCF), and Psi4's DLPNO-CCSD(T) less its local MP2 in triple zeta, with its normal cut-offs, but for a tight one on pairs and looser ones on triples. The bases are jun-cc-pV(n+d)Z for H, B to F and Al to Cl, cc-pwCVnZ for the d block, and aug-cc-pwCVnZ less its highest diffuse shell for the heavier p block, with core potentials from Cu on. The d block's outer cores and the heavier p block's d shells are correlated, and other cores are frozen. On 14 small reactions of ours, the local approximation was 0.014 eV (0.6% of their mean size) from canonical CCSD(T) on average, and at most 0.04 eV (3%), and bound every complex a little too weakly.", "water": "With outer waters, a water molecule's chemical potential is the step from (H₂O)₁₂ to (H₂O)₁₃, by the means of about 16 searches of each. Without them, it's that of one molecule in the continuum, at 55.34 mol/L.", "protons": "With outer waters, the proton's chemical potential is calculated, as the step from (H₂O)₁₂ to H⁺(H₂O)₁₂. Without them it isn't calculated: its hydration free energy is −1112.5 kJ/mol, which Tissandier and colleagues derived from measurements (as given by Kelly, Cramer and Truhlar, J. Phys. Chem. B 111, 408).", "properties": "Charges, spins and Wiberg's bond orders are of ωB97M-V's orbitals in SMD, in intrinsic atomic orbitals that are built on the free atoms' Hartree–Fock orbitals. The frontier levels are that calculation's too, where the lowest empty one is often a diffuse state, and the dipole is about the centre of mass.", "tests": "Of 464 species that were searched again with twice the starts, 13 came out over 14 kJ/mol lower with outer waters, which is 2.5 powers of ten in a constant, and 13 as much higher. The largest fall was 25 kJ/mol. Of 925 searches of outer waters on ions that had several, 1 ended over 25 kJ/mol above their middle one, or the lower of two. Such a stray is left out, but wouldn't be noticed in a complex with a ligand, which nearly always has only one. In 189 reactions with no outer waters, ωB97M-V/def2-QZVPPD was 2.9 kJ/mol from the main method on average (4.2% of their free energies' mean size). In 189 reactions with no outer waters, ωB97M-V by Psi4 was 0.9 kJ/mol from the main method on average (1.3% of their free energies' mean size).", "runs": "The runs below include those on rival forms, whose warnings needn't apply to the forms that are used."}, "results": [{"model": "with 12 outer waters", "equation": "[TeO(H₃SiO₄)(OH)₄]⁻ ⇌ [TeO₂(H₃SiO₄)(OH)₃]²⁻ + H⁺", "known_error": "Against 183 pKa values of complexes and oxoacids that were measured, or follow from measured constants, ωB97M-V's values with 12 outer waters were 1.6 powers of ten off on average (26% of their mean size), with a mean error of −0.3. The other methods' average misses were: PBE0-D3(BJ) 2.2, r²SCAN-D4 2.6, CCSD(T) 2.1 (on 81). Between like-charged cases that differ only in the ion or the ligand, the 1548 changes were off by 55% of their measured mean size, and 90% of the 1221 of a power of ten or more had the right sign. Within one oxidation state, the 563 changes were off by 80% of their measured mean size, and 85% of the 362 of a power of ten or more had the right sign. The check of ωB97M-V, whose marks were 2 powers of ten, 50% and 85%, was missed. For the 29 with this case's charges, the mean error was +0.0, with a standard deviation of 1.6. For the 2 with this ion, the mean error was −0.5. For the 2 with this ligand, the mean error was +1.0.", "scatter": "Independent searches of one solute's outer waters scatter by about 6 kJ/mol, which here is a standard deviation of about 1.4 in the value.", "pKa": {"ωB97M-V": 6.4, "PBE0-D3(BJ)": 4.0, "r²SCAN-D4": 4.0, "CCSD(T)": 6.6}, "agreement": "The 4 methods agree in sign, and span 2.6, or 41% of ωB97M-V's value. They share the structures and the model of the water, whose errors aren't in that spread."}, {"model": "with no outer waters", "equation": "[TeO(H₃SiO₄)(OH)₄]⁻ ⇌ [TeO₂(H₃SiO₄)(OH)₃]²⁻ + H⁺", "known_error": "Against 184 pKa values of complexes and oxoacids that were measured, or follow from measured constants, ωB97M-V's values with no outer waters were 3.7 powers of ten off on average (61% of their mean size), with a mean error of −1.6. The other methods' average misses were: PBE0-D3(BJ) 3.7, r²SCAN-D4 3.6, LC-ωPBE-D3(BJ) 3.8, CCSD(T) 4.3 (on 98). Between like-charged cases that differ only in the ion or the ligand, the 1583 changes were off by 91% of their measured mean size, and 87% of the 1256 of a power of ten or more had the right sign. Within one oxidation state, the 564 changes were off by 118% of their measured mean size, and 85% of the 363 of a power of ten or more had the right sign. The check of ωB97M-V, whose marks were 2 powers of ten, 50% and 85%, was missed. For the 29 with this case's charges, the mean error was +2.8, with a standard deviation of 2.9. For the 2 with this ion, the mean error was +1.6. For the 2 with this ligand, the mean error was +2.7.", "pKa": {"ωB97M-V": 13.4, "PBE0-D3(BJ)": 16.1, "r²SCAN-D4": 14.4, "LC-ωPBE-D3(BJ)": 16.5, "CCSD(T)": 15.3}, "agreement": "The 5 methods agree in sign, and span 3.1, or 23% of ωB97M-V's value. They share the structures and the model of the water, whose errors aren't in that spread.", "in_another_continuum": {"ωB97M-V in C-PCM": 16.7}}], "free_energy's_parts_kJ_per_mol": {"ωB97M-V energy in a vacuum": 1762.2, "ωB97M-V SMD solvation": -534.7, "the protons' cited hydration": -1112.5, "B3LYP-D4 nuclear motion, with spin and symmetry": -38.3, "total with no outer waters": 76.7, "ωB97M-V change to the model with outer waters": -40.3, "total with 12 outer waters": 36.5}, "species": [{"species": "[TeO(H₃SiO₄)(OH)₄]⁻", "spin": "singlet", "coordination_number": 6, "shape": "octahedral", "opposite_each_other": ["O and OH", "O of H₃SiO₄ and OH", "OH and OH"], "bonds_to_the_centre": [{"donor": "O of H₃SiO₄", "B3LYP-D4_lengths_Å": [2.013], "ωB97M-V_bond_orders": [0.49]}, {"donor": "O", "B3LYP-D4_lengths_Å": [1.861], "ωB97M-V_bond_orders": [0.88]}, {"donor": "OH", "B3LYP-D4_lengths_Å": [1.987, 1.996, 1.997, 1.999], "ωB97M-V_bond_orders": [0.58, 0.56, 0.56, 0.57]}], "ωB97M-V_charges_e": {"Te": 2.8, "H₃SiO₄": -0.69, "OH, on average": -0.51, "O": -1.09}, "the_ligands'_movable_protons_are_on": {"O": 3}, "most_positive_proton": {"on": "O", "ωB97M-V_charge_e": 0.423, "B3LYP-D4_bond_length_Å": 0.969}, "ωB97M-V_levels_eV": {"highest filled": -10.636, "lowest empty": -0.123}, "ωB97M-V_dipole_D": 12.21, "ωB97M-V_SMD_solvation_energy_kJ_per_mol": -327.2, "CCSD_T1_diagnostic": 0.0146, "B3LYP-D4_zero_point_energy_kJ_per_mol": 271.1, "symmetry_number": 1, "searched": {"relaxations by the learned potential": 660, "constitutions ranked by DFT": 42, "forms that DFT began to relax": 12}, "B3LYP-D4_harmonic_wavenumbers_cm⁻¹": "4 32 115 130 156 169 192 196 200 212 214 239 253 259 263 270 286 300 309 316 343 378 426 495 509 534 538 550 716 767 798 806 817 895 921 948 959 982 993 1003 1218 3013 3736 3745 3746 3749 3806 3810", "B3LYP-D4_atoms_Å": "Te 0.000 0.000 0.000; O -0.326 -1.778 -0.885; Si 0.694 -3.008 -1.239; O 0.426 -3.511 -2.779; O 0.435 -4.330 -0.304; O 2.231 -2.532 -0.986; O 0.026 0.838 -1.811; O -1.992 0.171 -0.001; O -0.120 -0.902 1.777; O 1.857 -0.131 0.013; O 0.009 1.788 0.867; H 0.428 -2.844 -3.482; H -0.380 -4.836 -0.435; H 2.265 -1.605 -0.593; H -0.886 1.040 -2.083; H -2.366 -0.634 -0.402; H -1.055 -0.987 2.031; H -0.905 2.092 1.007", "its_clusters_with_outer_waters": [{"hydrogen_bonds_given_to_the_outer_waters": 6, "hydrogen_bonds_taken_from_them": 8, "ωB97M-V_charge_on_them_e": -0.01, "B3LYP-D4_bonds_to_the_centre_Å": {"O of H₃SiO₄": [2.002], "O": [1.888], "OH": [1.969, 1.991, 1.995, 1.995]}, "ωB97M-V_chemical_potential_less_that_with_no_outer_waters_kJ_per_mol": 14.0}], "the_first_cluster's_B3LYP-D4_atoms_Å": "Te 0.000 0.000 0.000; O -0.360 -1.818 -0.758; Si 0.627 -2.940 -1.405; O 0.479 -2.812 -3.035; O 0.207 -4.449 -0.927; O 2.164 -2.685 -0.889; O 0.023 0.653 -1.885; O -1.981 0.240 -0.009; O -0.181 -0.749 1.812; O 1.866 -0.283 0.024; O 0.088 1.861 0.701; H 1.053 -3.410 -3.594; H -0.644 -4.812 -1.301; H 2.234 -1.741 -0.517; H -0.285 1.599 -1.927; H -2.320 -0.086 -0.882; H -0.994 -0.411 2.277; H 1.040 2.092 0.844; O 3.117 -4.319 1.261; H 2.923 -5.173 0.830; H 2.806 -3.674 0.593; O -2.207 -2.966 -3.598; H -1.222 -2.895 -3.575; H -2.441 -3.066 -4.533; O -2.551 -0.322 -2.665; H -2.519 -1.252 -2.979; H -1.620 -0.023 -2.700; O 2.234 -6.306 -0.598; H 1.421 -5.764 -0.728; H 1.959 -7.231 -0.688; O -2.949 2.798 -0.197; H -3.863 2.739 -0.516; H -2.644 1.861 -0.101; O 3.791 -4.630 -2.219; H 3.460 -3.831 -1.759; H 3.370 -5.360 -1.713; O -2.272 0.220 3.279; H -2.206 1.175 3.022; H -3.127 -0.074 2.932; O 2.153 -4.388 -4.398; H 2.808 -4.554 -3.671; H 1.773 -5.257 -4.600; O -1.806 2.789 2.443; H -1.038 2.483 1.903; H -2.462 2.999 1.752; O -0.959 3.201 -2.091; H -1.731 3.156 -1.477; H -1.344 3.321 -2.972; O -2.139 -5.226 -1.979; H -2.296 -4.499 -2.627; H -2.078 -6.033 -2.514; O 2.867 2.015 0.949; H 2.668 1.116 0.567; H 3.266 2.517 0.223"}, {"species": "[TeO₂(H₃SiO₄)(OH)₃]²⁻", "spin": "singlet", "coordination_number": 6, "shape": "octahedral", "opposite_each_other": ["O and OH", "O and OH", "O of H₃SiO₄ and OH"], "bonds_to_the_centre": [{"donor": "O of H₃SiO₄", "B3LYP-D4_lengths_Å": [2.064], "ωB97M-V_bond_orders": [0.44]}, {"donor": "O", "B3LYP-D4_lengths_Å": [1.889, 1.895], "ωB97M-V_bond_orders": [0.82, 0.81]}, {"donor": "OH", "B3LYP-D4_lengths_Å": [2.012, 2.021, 2.035], "ωB97M-V_bond_orders": [0.54, 0.53, 0.51]}], "ωB97M-V_charges_e": {"Te": 2.75, "H₃SiO₄": -0.82, "OH, on average": -0.54, "O, on average": -1.15}, "the_ligands'_movable_protons_are_on": {"O": 3}, "most_positive_proton": {"on": "O", "ωB97M-V_charge_e": 0.422, "B3LYP-D4_bond_length_Å": 0.969}, "ωB97M-V_levels_eV": {"highest filled": -9.677, "lowest empty": 0.205}, "ωB97M-V_dipole_D": 5.22, "ωB97M-V_SMD_solvation_energy_kJ_per_mol": -861.9, "CCSD_T1_diagnostic": 0.0156, "B3LYP-D4_zero_point_energy_kJ_per_mol": 244.3, "symmetry_number": 1, "searched": {"relaxations by the learned potential": 220, "constitutions ranked by DFT": 21, "forms that DFT began to relax": 9}, "other_forms": [{"form": "[TeO(H₂SiO₄)(OH)₄]²⁻", "spin": "singlet", "shape": "octahedral", "donors": {"O of H₂SiO₄": 1, "OH": 4, "O": 1}, "the_ligands'_movable_protons_are_on": {"O": 2}, "free_energy_above_it_with_no_outer_waters_kJ_per_mol": {"ωB97M-V": 5.0, "PBE0-D3(BJ)": 6.2, "r²SCAN-D4": 6.3, "LC-ωPBE-D3(BJ)": 4.4}}, {"form": "[TeO₃(H₃SiO₄)(OH)]²⁻", "spin": "singlet", "shape": "trigonal bipyramidal", "donors": {"O of H₃SiO₄": 1, "OH": 1, "O": 3}, "the_ligands'_movable_protons_are_on": {"O": 3}, "free_energy_above_it_with_no_outer_waters_kJ_per_mol": {"ωB97M-V": 8.1, "PBE0-D3(BJ)": 5.9, "r²SCAN-D4": 14.4, "LC-ωPBE-D3(BJ)": 9.3}}], "B3LYP-D4_harmonic_wavenumbers_cm⁻¹": "44 110 134 170 182 188 192 209 217 235 250 268 277 288 293 309 316 326 336 399 409 469 486 498 524 658 669 753 779 780 816 876 903 929 948 966 987 1173 1212 3059 3130 3751 3753 3758 3812", "B3LYP-D4_atoms_Å": "Te 0.000 0.000 0.000; O 1.560 0.519 1.248; Si 3.077 0.556 0.636; O 3.441 -0.958 0.106; O 3.124 1.677 -0.563; O 4.202 1.040 1.723; O -1.712 -0.478 -0.962; O 0.922 -1.554 -0.553; O -0.758 -1.055 1.536; O -1.019 1.486 0.946; O 0.584 1.210 -1.335; H 4.497 0.400 2.388; H 2.577 -1.376 -0.196; H 2.223 1.669 -1.004; H -0.840 2.302 0.448; H -1.313 -0.466 2.075; H -1.679 -0.051 -1.836", "forms_compared_with_outer_waters": {"about": "Each is from its own search, and as DFT left it. Their free energies are by ωB97M-V and the learned potential's vibrations, and are unsure by about 10 kJ/mol. ", "forms": [{"form": "[TeO₂(H₃SiO₄)(OH)₃]²⁻", "spin": "singlet", "shape": "octahedral", "donors": {"O of H₃SiO₄": 1, "OH": 3, "O": 2}, "the_ligands'_movable_protons_are_on": {"O": 3}, "free_energy_kJ_per_mol": 0}, {"form": "[TeO(H₂SiO₄)(OH)₄]²⁻", "spin": "singlet", "shape": "octahedral", "donors": {"O of H₂SiO₄": 1, "OH": 4, "O": 1}, "the_ligands'_movable_protons_are_on": {"O": 2}, "free_energy_kJ_per_mol": 7}]}, "its_clusters_with_outer_waters": [{"hydrogen_bonds_given_to_the_outer_waters": 4, "hydrogen_bonds_taken_from_them": 9, "ωB97M-V_charge_on_them_e": -0.43, "B3LYP-D4_bonds_to_the_centre_Å": {"O of H₃SiO₄": [2.041], "O": [1.892, 1.906], "OH": [1.992, 2.013, 2.018]}, "ωB97M-V_chemical_potential_less_that_with_no_outer_waters_kJ_per_mol": -33.3}], "the_first_cluster's_B3LYP-D4_atoms_Å": "Te 0.000 0.000 0.000; O 1.781 0.236 0.969; Si 3.313 0.101 0.401; O 3.279 -0.767 -0.991; O 3.969 1.580 0.178; O 4.256 -0.711 1.465; O -1.865 -0.231 -0.721; O 0.751 -1.344 -1.124; O -0.370 -1.400 1.367; O -0.797 1.236 1.382; O 0.348 1.493 -1.109; H 4.402 -0.265 2.346; H 2.333 -1.085 -1.180; H 3.318 2.306 -0.013; H -0.803 2.132 1.005; H -1.054 -1.096 2.006; H -1.814 -0.798 -1.530; O 1.552 3.938 2.447; H 2.254 4.559 2.690; H 1.690 3.762 1.483; O -2.433 -0.264 3.032; H -3.099 -0.535 2.359; H -1.985 0.497 2.608; O 3.169 -3.298 2.008; H 3.570 -2.420 1.842; H 2.540 -3.430 1.261; O 1.370 -3.720 -0.084; H 1.103 -2.828 -0.448; H 1.827 -4.160 -0.816; O -0.502 -0.272 -5.002; H 0.022 -0.756 -5.657; H 0.153 0.306 -4.522; O -3.946 -1.036 0.835; H -3.206 -0.748 0.241; H -4.695 -0.470 0.596; O 1.167 1.335 -3.622; H 0.859 1.331 -2.670; H 2.104 1.040 -3.584; O 3.827 0.465 -3.377; H 3.710 0.033 -2.496; H 4.406 1.223 -3.206; O 1.946 3.312 -0.196; H 1.987 4.019 -0.856; H 1.281 2.626 -0.548; O -1.212 -1.925 -2.869; H -0.401 -1.827 -2.306; H -1.014 -1.376 -3.663; O 4.398 0.566 3.825; H 3.481 0.951 3.790; H 4.995 1.329 3.798; O 1.830 1.379 3.490; H 1.694 0.897 2.643; H 1.755 2.323 3.217"}], "run_times": ["a search by a learned potential (OrbMol-v2, with a cheap continuum), with single points by B3LYP-D4 in C-PCM water in PySCF (21 atoms): 150 s on 16 vCPUs (Intel Xeon).", "relaxation of the likeliest forms by B3LYP-D4 in C-PCM water, in PySCF, 3 runs (15 to 18 atoms): 287 to 765 s each on 8 vCPUs (AMD EPYC, Intel Xeon).", "a search by a learned potential (OrbMol-v2, with a cheap continuum), with single points and forces by B3LYP-D4 in C-PCM water in PySCF, 3 runs (18 to 21 atoms): 272 to 536 s each on 16 vCPUs (AMD EPYC).", "a search by a learned potential (OrbMol-v2, with a cheap continuum), with single points by B3LYP-D4 in C-PCM water in PySCF (3 atoms): 18 s on 8 vCPUs (AMD EPYC).", "relaxation of the likeliest forms by B3LYP-D4 in C-PCM water, in PySCF (3 atoms): 17 s on 4 vCPUs (AMD EPYC).", "vibrations by B3LYP-D4 in C-PCM water, in PySCF (3 atoms): 5 s on 4 vCPUs (AMD EPYC).", "def2-TZVPD single points in PySCF, in four functionals in SMD water, and in ωB97M-V also in C-PCM and a vacuum, 11 runs (3 to 18 atoms): 11 to 667 s each on 4 vCPUs (AMD EPYC, Intel Xeon).", "vibrations by B3LYP-D4 in C-PCM water, in PySCF, 4 runs (14 to 18 atoms): 177 to 499 s each on 16 vCPUs (AMD EPYC, Intel Xeon).", "a search of outer waters by a learned potential (OrbMol-v2, with a cheap continuum), 3 runs (53 to 54 atoms): 824 to 1,087 s each on 32 vCPUs (AMD EPYC).", "relaxation with outer waters by B3LYP-D4 in C-PCM water, in PySCF, 3 runs (53 to 54 atoms): 1,469 to 1,751 s each on 16 vCPUs (AMD EPYC).", "vibrations with outer waters by B3LYP-D4 in C-PCM water, in PySCF, 6 runs (53 to 54 atoms): 1,603 to 2,653 s each on 32 vCPUs (AMD EPYC, Intel Xeon).", "def2-TZVPD single points in PySCF, in three functionals in SMD water, 3 runs (53 to 54 atoms): 710 to 1,193 s each on 32 vCPUs (AMD EPYC, Intel Xeon)."]}